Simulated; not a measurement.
{"formula": "Zn2TiO4", "space_group": "C2/m", "property": "electric field gradients and quadrupole couplings", "method": {"name": "r²SCAN", "program": "dft", "known_error": "In our tests on 74 crystals, 83 quadrupole couplings of various elements lay typically 10% from the measured ones, and within 25% four times in five, though small ones can be far off."}, "notes": ["The gradients are for atoms at rest. Vzz is the tensor's principal value of largest size. A coupling is the size of eQVzz/h, for the isotope's tabulated quadrupole moment Q (Stone, IAEA, INDC(NDS)-0833, 2021). A site's number counts its element's sites in the structure's order.", "The remaining notes are on the crystal's structure and ground state.", "The gap in r²SCAN is typically 20 to 30% too narrow, by our tests."], "caution": "Some of these results are doubtful; see the notes after them.", "values": {"sites": {"Zn": {"Vzz_1e21_V_per_m2": -6.54, "asymmetry": 0.85, "Vzz_axis": "towards a neighbouring O", "isotope": "67Zn", "quadrupole_coupling_size_MHz": 19.3, "highest_NQR_line_MHz": 5.23}, "Ti": {"Vzz_1e21_V_per_m2": 3.86, "asymmetry": 0.45, "isotope": "49Ti", "quadrupole_coupling_size_MHz": 23.0, "highest_NQR_line_MHz": 4.83}, "O1": {"Vzz_1e21_V_per_m2": 1.47, "asymmetry": 0.45, "isotope": "17O", "quadrupole_coupling_size_MHz": 0.912, "highest_NQR_line_MHz": 0.264}, "O2": {"Vzz_1e21_V_per_m2": 4.53, "asymmetry": 1.0, "isotope": "17O", "quadrupole_coupling_size_MHz": 2.8, "highest_NQR_line_MHz": 0.742}}}, "structure": {"cell": {"a": 10.548, "b": 3.067, "c": 5.178, "beta": 109.96}, "sites": [["Zn", "4i", 0.3303, 0, 0.3796], ["Ti", "2a", 0, 0, 0], ["O", "4i", 0.1348, 0, 0.3698], ["O", "4i", 0.4053, 0, 0.0986]], "relaxed_in": "r²SCAN", "starting_structure": "a calculated one from the Alexandria database"}, "ground_state": {"method": "r²SCAN", "program": "dft", "energy_above_hull_meV_per_atom": 72, "magnetic_order": "none"}, "notes_on_the_results": {"notes": ["Where the asymmetry is near 1, Vzz's sign and axis say little.", "The remaining notes are on the crystal's structure and ground state.", "Another structure of this formula, a measured one (COD 1544334) in space group P4_322, lies 60 meV per atom below the crystal."]}, "run_times": {"this_property": ["r²SCAN single point with electric field gradients (7 atoms, 525 k-points): 9 s on 4 vCPUs (AMD EPYC)."]}}